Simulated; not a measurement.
{"property": "formation energy and charge levels of a defect in a 2D semiconductor or insulator", "host": "monolayer HfS₂ (1T)", "formula": "HfS2", "defect": "In on a site of Hf", "symbol": "In_Hf", "series": ["Atoms on a site of Hf, in monolayer HfS₂, with what is put in changing", "Monolayers with In on the site of a cation, with the host changing"], "method": "Plane-wave PAW DFT in our DFT code, on a free-standing monolayer that repeats only in its plane, with no symmetry and no vibrations. r²SCAN+rVV10 made 63 rough relaxations in a cell of 36 sites at one k-point, from different sites, remade bonds, random moves and net spins, and from the lowest neutral shapes among 120 relaxations in a learned potential. The search had no starts from the learned potential PET-MAD. In 3,051 other cases its starts gave a neutral form over 0.1 eV (4% of a typical gap) below the other first starts' in 1.0%, and such a form of another defect in 2.4%. That test covered only neutral states. r²SCAN+rVV10 relaxed the lowest few at each charge in the main cell of 108 sites at Γ, and HSE06, which has no dispersion here, relaxed the lowest few of those, and each charge's shape at the next. r²SCAN+rVV10 also tried HSE06's lowest. rev-vdW-DF2 relaxed only r²SCAN+rVV10's lowest, or failing that HSE06's. Each of these three functionals has its own lattice, which is held. Forces were brought under 0.025 eV/Å. The charges from −2 to +2 were tried. The screened hybrid is a single point on HSE06's structure. It is r²SCAN with a share of exact exchange that follows the sheet's calculated screening, from 10% at short range to 100% at long range. Spin–orbit coupling is only in the values that name it, which are single points with any moment along the normal. Each listed charge's lowest state in the main cell was tested by our DFT code's search for lower electronic states. A charged cell is corrected to a lone defect by our own form of the dielectric-slab correction (after Komsa and others, Phys. Rev. X 4, 031044), with r²SCAN+rVV10's static polarisabilities and the far atoms' potentials.", "lab_check_and_known_error": "This kind missed its lab check for levels, sites and ionisation energies, and passed it for the type of doping. The levels were measured by tunnelling in Mo and W dichalcogenides on substrates, while these sheets are free, and are themselves uncertain by 0.1 to 0.35 eV. With spin–orbit shifts added, HSE06's one-electron levels missed 21 measured depths by 0.30 eV on average (14% of the gap, against a mark of 10%), mostly by being shallower, and ordered 87% of clearly different pairs rightly. Its charge transition levels missed 12 by 0.29 eV (15%), the screened hybrid's by 0.27 (14%), and both ordered only 55% rightly. HSE06 had the measured type of doping in 24 of 26 cases, and the site, shape or spin in 10 of 14, some of them measured on thicker crystals, and two hosts' ionisation energies missed by 3% on average. Before doubtful measurements were set aside those were 25 of 29, 10 of 15 and, for three hosts, 6%. No formation energy was checked against a measurement. In r²SCAN+rVV10, and mostly in Mo and W dichalcogenides, a cell about twice as large moved formation energies and levels by 0.02 eV on average (under 1% of the mean energy or gap), though a shallow carrier's can move by 0.2. In that functional VASP repeated 49 formation energies to 0.02 eV on average (0.7% of their mean size), and 99 levels to under 0.01 eV (0.3% of the gap). In 59 cases from across this kind, a search with three times the starts found an HSE06 state that was over 0.1 eV lower (4% of a typical gap) at 10 of 195 charges, by up to 0.85 eV, though at none in a Mo or W dichalcogenide.", "definitions": "A defect counts as named while its guests stay near their sites and no other atom leaves its own by most of a bond. Other defects of the same atoms, such as swaps, weren't searched in full. Charge transition levels are thermodynamic, between the lowest shapes and spins found at each charge, and include the weakly screened energy of charging a sheet in vacuum. Of the band gaps, only the screened hybrid's and G₀W₀'s have that energy too, so a level just beyond another method's edge (a negative depth) can be inside a free sheet's gap. The screened hybrid's depths can be a few tenths of an eV too large, as its gap is mostly wider than G₀W₀'s and lacks spin–orbit coupling. A substrate or a dielectric would narrow the gap, and make donors and acceptors shallower. A carrier spreads over the cell if its mean weight on the outer half of the atoms is over 60% of that on all. A charge that is only such a carrier isn't counted, and a method that doesn't hold a charge has no value for its levels. A defect that is positive at mid-gap acts as a donor, and one that is negative as an acceptor, while a neutral one may still be a deep trap. There two charges are given where a level lies within 0.1 eV, and a neutral defect's spread carrier counts as given up. The screening length is 2π times the in-plane polarisability. One-electron levels are Kohn–Sham eigenvalues above that method's valence band, aligned by the far atoms with no charge correction. They're among the ten bands on either side of the last filled one, less those that spread over the cell. Without spin or spin–orbit coupling each holds two electrons. HSE06's solid reservoirs have r²SCAN+rVV10's cells, which are scaled to its own minimum unless they hold layers, chains or molecules. In a limit that is rich in one of the host's elements, the monolayer sets the other's, and no further compound is considered. A method in which the monolayer is unstable against its elements has no such limits. Heights count from the bent sheet, and nearest atoms are in Å from the defect's middle, with z along the normal. Moments are Hirshfeld's. A small v is a vacancy.", "notes": ["In_Hf(+1) is counted, in r²SCAN+rVV10 and the runs that start from it, with another shape. There: One In lies 0.12 Å sideways from a site of Hf, with 6 S at 2.59 (×2), 2.62 (×2), 2.67 and 2.74 Å and 5 Hf at 3.46, 3.56, 3.58, 3.67 and 3.74 Å. Of the host's atoms, these have drawn together: S–S from 3.63 to 2.10 Å. Of the host's atoms, these have drawn apart: Hf–S from 2.54 to 3.56 Å and Hf–S from 2.54 to 3.62 Å. The sheet bends by 0.2 Å across the cell.", "At the charge -2, r²SCAN+rVV10 didn't hold a further electron at the defect."], "host_values": {"lattice_constants_Å": {"HSE06": [3.649], "r²SCAN+rVV10": [3.633], "rev-vdW-DF2": [3.629]}, "bonds_in_HSE06_Å": {"Hf–S": [2.55]}, "band_gap_eV": {"HSE06": 2.18, "screened hybrid": 3.05, "r²SCAN+rVV10": 1.63, "rev-vdW-DF2": 1.22, "r²SCAN+rVV10 with spin–orbit coupling": 1.56, "G₀W₀ from r²SCAN, on HSE06's structure": 3.04}, "valence_band_from_the_vacuum_eV": {"HSE06": -7.06, "screened hybrid": -7.5, "r²SCAN+rVV10": -6.71, "rev-vdW-DF2": -6.52, "r²SCAN+rVV10 with spin–orbit coupling": -6.64}, "static_screening_length_in_r²SCAN+rVV10_Å": 101.8, "carriers_trapped_by_the_perfect_sheet": {"about": "In the same cells and methods, the sheet with no defect was searched for a pair of holes or of electrons that traps itself, from joined atoms and broken bonds, and in HSE06 for a single carrier, from a few distortions. A positive depth means that they are lower trapped than in the band, and a negative one that the state is metastable. No barrier to trapping was calculated, and none of this was checked against a measurement.", "states": [{"carriers": "two holes", "structure_in_HSE06": "Of the host's atoms, these have drawn together: S–S from 3.65 to 2.09 Å. Of the host's atoms, these have drawn apart: Hf–S from 2.55 to 3.66 Å (×2). The sheet bends by 0.2 Å across the cell.", "transition": "(+2/0)", "above_the_valence_band_eV": {"HSE06": -0.27, "screened hybrid": 0.06, "r²SCAN+rVV10": -0.7}}]}, "formation_energy_eV_per_formula_unit": {"HSE06": -5.32, "r²SCAN+rVV10": -5.21, "rev-vdW-DF2": -4.72}}, "formation_energy_when_neutral_eV": {"caution": "Some of these results are doubtful; see the notes after them.", "from solid In (I4/mmm) and hcp Hf": {"HSE06": 5.26, "r²SCAN+rVV10": 4.79, "rev-vdW-DF2": 4.54}, "on the two limits": "They are lower bounds, since a guest's own compounds with the host's elements may form first, which can raise them by several eV.", "Hf-rich, with In from solid In (I4/mmm)": {"HSE06": 5.26, "r²SCAN+rVV10": 4.79, "rev-vdW-DF2": 4.54}, "S-rich, with In from solid In (I4/mmm)": {"HSE06": -0.05, "r²SCAN+rVV10": -0.42, "rev-vdW-DF2": -0.18}, "notes_on_the_results": {"caution": ["A carrier spreads over the cell, so this value depends on the cell's size. In r²SCAN+rVV10 it moves by +0.18 eV from Γ to the zone's boundary."]}}, "charge_with_the_Fermi_level_at_mid_gap": {"HSE06": "-1", "screened hybrid": "-1", "r²SCAN+rVV10": "-1", "rev-vdW-DF2": "-1"}, "charges_stable_within_the_gap": {"HSE06": [1, -1], "screened hybrid": [2, 1, 0, -1]}, "charge_transition_levels": [{"transition": "(+2/+1)", "caution": "Some of these results are doubtful; see the notes after them.", "from_the_vacuum_eV": {"HSE06": -7.11, "screened hybrid": -7.14, "r²SCAN+rVV10": -7.1, "rev-vdW-DF2": -7.02, "r²SCAN+rVV10 with spin–orbit coupling": -7.1}, "above_the_valence_band_eV": {"HSE06": -0.06, "screened hybrid": 0.35, "r²SCAN+rVV10": -0.39, "rev-vdW-DF2": -0.51, "r²SCAN+rVV10 with spin–orbit coupling": -0.46}, "below_the_conduction_band_eV": {"HSE06": 2.24, "screened hybrid": 2.7, "r²SCAN+rVV10": 2.02, "rev-vdW-DF2": 1.73, "r²SCAN+rVV10 with spin–orbit coupling": 2.02}, "notes_on_the_results": {"caution": ["At the charge +1, r²SCAN+rVV10 has another shape or spin than HSE06, and rev-vdW-DF2 starts from that. At the charge +1 the carrier is lower when spread over the cell in r²SCAN+rVV10, where a higher state that holds it is counted."]}}, {"transition": "(+1/0)", "caution": "Some of these results are doubtful; see the notes after them.", "from_the_vacuum_eV": {"HSE06": -6.76, "screened hybrid": -6.99, "r²SCAN+rVV10": -7.29, "rev-vdW-DF2": -7.29, "r²SCAN+rVV10 with spin–orbit coupling": -7.35}, "above_the_valence_band_eV": {"HSE06": 0.29, "screened hybrid": 0.5, "r²SCAN+rVV10": -0.58, "rev-vdW-DF2": -0.77, "r²SCAN+rVV10 with spin–orbit coupling": -0.71}, "below_the_conduction_band_eV": {"HSE06": 1.89, "screened hybrid": 2.55, "r²SCAN+rVV10": 2.21, "rev-vdW-DF2": 1.99, "r²SCAN+rVV10 with spin–orbit coupling": 2.27}, "notes_on_the_results": {"caution": ["A carrier spreads over the cell at one of the two charges, so this value depends on the cell's size. In r²SCAN+rVV10 it moves by +0.07 eV from Γ to the zone's boundary. At the charge +1, r²SCAN+rVV10 has another shape or spin than HSE06, and rev-vdW-DF2 starts from that. At the charge +1 the carrier is lower when spread over the cell in r²SCAN+rVV10, where a higher state that holds it is counted. In HSE06 the charge 0 is never the lowest (negative U)."]}}, {"transition": "(0/-1)", "caution": "Some of these results are doubtful; see the notes after them.", "from_the_vacuum_eV": {"HSE06": -6.81, "screened hybrid": -6.83, "r²SCAN+rVV10": -6.49, "rev-vdW-DF2": -6.31, "r²SCAN+rVV10 with spin–orbit coupling": -6.43}, "above_the_valence_band_eV": {"HSE06": 0.25, "screened hybrid": 0.66, "r²SCAN+rVV10": 0.21, "rev-vdW-DF2": 0.21, "r²SCAN+rVV10 with spin–orbit coupling": 0.21}, "below_the_conduction_band_eV": {"HSE06": 1.93, "screened hybrid": 2.39, "r²SCAN+rVV10": 1.41, "rev-vdW-DF2": 1.01, "r²SCAN+rVV10 with spin–orbit coupling": 1.35}, "notes_on_the_results": {"caution": ["A carrier spreads over the cell, so this is a shallow, band-like level whose depth is mostly set by the cell's size, above all in the screened hybrid. In r²SCAN+rVV10 it moves by -0.16 eV from Γ to the zone's boundary. In HSE06 the charge 0 is never the lowest (negative U)."]}}, {"transition": "(+1/-1)", "caution": "Some of these results are doubtful; see the notes after them.", "from_the_vacuum_eV": {"HSE06": -6.79, "screened hybrid": -6.91, "r²SCAN+rVV10": -6.89, "rev-vdW-DF2": -6.8, "r²SCAN+rVV10 with spin–orbit coupling": -6.89}, "above_the_valence_band_eV": {"HSE06": 0.27, "screened hybrid": 0.58, "r²SCAN+rVV10": -0.18, "rev-vdW-DF2": -0.28, "r²SCAN+rVV10 with spin–orbit coupling": -0.25}, "below_the_conduction_band_eV": {"HSE06": 1.91, "screened hybrid": 2.47, "r²SCAN+rVV10": 1.81, "rev-vdW-DF2": 1.5, "r²SCAN+rVV10 with spin–orbit coupling": 1.81}, "notes_on_the_results": {"caution": ["At the charge +1, r²SCAN+rVV10 has another shape or spin than HSE06, and rev-vdW-DF2 starts from that. At the charge +1 the carrier is lower when spread over the cell in r²SCAN+rVV10, where a higher state that holds it is counted."]}}], "agreement_of_the_methods": "HSE06, r²SCAN+rVV10 and rev-vdW-DF2 agree on the sign of the formation energy from the elements, and span 0.72 eV, or 14% of the largest. HSE06, screened hybrid, r²SCAN+rVV10 and rev-vdW-DF2 agree on its charge at mid-gap. From the vacuum, the 4 functionals' (+2/+1) levels span 0.12 eV, or 5% of HSE06's gap. From the vacuum, the 4 functionals' (+1/0) levels span 0.53 eV, or 24% of HSE06's gap. From the vacuum, the 4 functionals' (0/-1) levels span 0.52 eV, or 24% of HSE06's gap. From the vacuum, the 4 functionals' (+1/-1) levels span 0.12 eV, or 5% of HSE06's gap.", "states": [{"charge": 2, "method": "HSE06", "net_spin_μB": 1, "structure": "One S lies 1.51 Å along the normal and 0.39 Å sideways from a site of Hf, with 1 S at 2.05 Å and 1 In at 2.54 Å. From it, that site's other neighbours are 4 S at 2.63, 3.77, 3.93 and 4.05 Å. One In lies 1.01 Å along the normal and 0.05 Å sideways from a site of Hf, with 4 S at 2.42 (×2), 2.45 and 2.54 Å. A site of S is empty, and around it Hf–Hf is 4.27 Å, against 3.65 Å in the perfect sheet. Those two sites are 2.54 Å apart. The sheet bends by 0.3 Å across the cell.", "largest_moments_μB": ["S 0.37", "S 0.29", "S 0.07"], "Bader_charges_e": ["S -0.23", "In +1.36"], "one_electron_levels_in_the_gap_eV": {"HSE06": ["0.23: up, filled, 87% on S, 12% on Hf", "1.51: down, empty, 75% on S, 23% on Hf"], "r²SCAN+rVV10 with spin–orbit coupling": ["0.11: filled", "0.83: empty"]}, "charge_correction_eV": 1.91, "nearest_atoms": ["S -0.23 -0.59 1.29", "In 0.11 -0.73 -1.22", "S -1.87 -1.81 1.37", "S 2.19 0.35 -1.82", "S 0.12 -3.11 -1.71", "S -1.97 0.35 -1.91", "S 2.06 -1.87 1.33", "Hf 2.25 2.52 -0.49", "Hf -2.02 2.50 -0.53", "S -1.72 4.33 1.16", "S 1.93 4.34 1.19", "S 3.64 1.37 1.20", "S -3.45 1.34 1.13", "S 0.12 3.29 -1.59", "Hf 1.98 -3.95 -0.09", "Hf 3.81 -0.82 -0.14", "Hf -1.72 -4.04 -0.19", "Hf -3.68 -0.75 -0.31"]}, {"charge": 1, "method": "HSE06", "net_spin_μB": 0, "structure": "One S lies 0.12 Å inwards and 1.33 Å sideways from a site of S, with 1 S at 2.10 Å, 1 In at 2.54 Å and 1 Hf at 2.83 Å. From it, that site's other neighbours are 1 Hf at 3.96 Å. One In lies 1.03 Å along the normal and 0.17 Å sideways from a site of Hf, with 4 S at 2.44 (×2), 2.49 and 2.54 Å and 1 Hf at 3.66 Å. From it, that site's other neighbours are 2 S at 3.27 and 3.46 Å. Those two sites are 2.55 Å apart. The sheet bends by 0.2 Å across the cell.", "Bader_charges_e": ["S -0.53", "In +1.38"], "one_electron_levels_in_the_gap_eV": {"HSE06": [], "r²SCAN+rVV10 with spin–orbit coupling": []}, "charge_correction_eV": 0.48, "nearest_atoms": ["S 0.32 -0.31 1.13", "In 0.70 0.62 -1.20", "S 2.39 -0.62 1.31", "S 2.75 1.88 -1.62", "S -1.23 1.99 -1.79", "S 0.89 -1.74 -1.95", "S 0.74 2.97 1.33", "Hf -0.82 -2.55 -0.18", "Hf -3.10 0.98 -0.42", "S 0.93 -3.59 1.24", "S -2.65 -1.28 -1.41", "S -2.68 -3.40 1.33", "S -4.55 -0.20 1.29", "S -2.84 2.77 1.25", "Hf 2.53 3.91 0.02", "Hf 2.71 -2.59 -0.34", "Hf 4.46 0.77 -0.10", "Hf -0.96 3.95 -0.07"], "next_states_found": [{"higher_by_eV": {"HSE06": 0.05}, "net_spin_μB": 0, "structure": "One In lies 0.13 Å sideways from a site of Hf, with 6 S at 2.59 (×2), 2.62 (×2), 2.67 and 2.76 Å and 5 Hf at 3.47, 3.56, 3.58, 3.69 and 3.75 Å. Of the host's atoms, these have drawn together: S–S from 3.65 to 2.09 Å. Of the host's atoms, these have drawn apart: Hf–S from 2.55 to 3.63 Å and Hf–S from 2.55 to 3.67 Å. The sheet bends by 0.2 Å across the cell."}]}, {"charge": 0, "method": "HSE06", "net_spin_μB": 1, "structure": "One In lies on a site of Hf, with 6 S at 2.63 Å and 6 Hf at 3.62 Å.", "Bader_charges_e": ["In +1.46"], "holes_spread_over_the_cell": 1, "one_electron_levels_in_the_gap_eV": {"HSE06": [], "r²SCAN+rVV10 with spin–orbit coupling": []}, "nearest_atoms": ["In 0.00 0.00 0.00", "S -1.89 1.09 -1.47", "S 0.00 -2.18 -1.47", "S 1.89 -1.09 1.47", "S 0.00 2.19 1.47", "S 1.90 1.09 -1.46", "S -1.90 -1.09 1.47", "Hf -1.81 3.13 0.00", "Hf 1.81 -3.13 0.00", "Hf 3.62 0.00 0.01", "Hf 1.81 3.13 0.01", "Hf -1.81 -3.13 0.00", "Hf -3.62 0.00 0.00"]}, {"charge": -1, "method": "HSE06", "net_spin_μB": 0, "structure": "One In lies on a site of Hf, with 6 S at 2.63 Å and 6 Hf at 3.62 Å.", "Bader_charges_e": ["In +1.46"], "one_electron_levels_in_the_gap_eV": {"HSE06": [], "r²SCAN+rVV10 with spin–orbit coupling": []}, "charge_correction_eV": 0.48, "nearest_atoms": ["In 0.00 0.00 -0.01", "S 0.00 2.18 1.47", "S 0.00 -2.18 -1.47", "S -1.89 1.09 -1.47", "S 1.89 1.09 -1.47", "S 1.89 -1.09 1.47", "S -1.89 -1.09 1.47", "Hf -1.81 3.13 0.00", "Hf 1.81 -3.13 0.00", "Hf 3.62 0.00 0.00", "Hf 1.81 3.13 0.00", "Hf -1.81 -3.13 0.00", "Hf -3.62 0.00 0.00"]}], "run_times": ["r²SCAN+rVV10 single point in our DFT code (36 atoms): 14 s on 4 vCPUs (AMD EPYC).", "r²SCAN+rVV10 rough relaxations of the search, up to eight in turn, in our DFT code, 16 runs (36 atoms): 28 to 867 s each on 4 vCPUs (AMD EPYC 9755).", "relaxations with a learned potential, and not DFT (36 atoms): 2 s on one shared H100.", "r²SCAN+rVV10 single point in our DFT code, 6 runs (108 atoms): 43 to 162 s each on 16 vCPUs (AMD EPYC, AMD EPYC 9755).", "r²SCAN+rVV10 relaxation in our DFT code, 10 runs (108 atoms): 109 to 430 s each on 16 vCPUs (AMD EPYC 9755, Intel Xeon 6975P-C).", "HSE06 single point in our DFT code (108 atoms): 17 s on one H200.", "HSE06 relaxation in our DFT code, 12 runs (108 atoms): 13 to 49 s each on one H100.", "HSE06 search for a lower electronic state in our DFT code, 5 runs (108 atoms): 38 to 80 s each on one H100.", "r²SCAN+rVV10 search for a lower electronic state in our DFT code, 5 runs (108 atoms): 337 to 526 s each on 16 vCPUs (AMD EPYC 9755, Intel Xeon 6975P-C).", "screened hybrid single point in our DFT code (108 atoms): 38 s on one H200.", "screened hybrid single point with a search for a lower electronic state in our DFT code, 4 runs (108 atoms): 45 to 280 s each on one H100.", "rev-vdW-DF2 single point in our DFT code (108 atoms): 30 s on 16 vCPUs (AMD EPYC).", "rev-vdW-DF2 relaxation with a search for a lower electronic state in our DFT code, 4 runs (108 atoms): 112 to 439 s each on 16 vCPUs (AMD EPYC 9755).", "r²SCAN+rVV10 spin–orbit single point in our DFT code (108 atoms): 22 s on one H100.", "r²SCAN+rVV10 spin–orbit single point with a search for a lower electronic state in our DFT code, 4 runs (108 atoms): 20 to 54 s each on one H100."]}